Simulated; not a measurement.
{"formula": "Au2AgAl", "space_group": "P4/mmm", "property": "surface energy and work function", "of": {"face": "(0 0 1)", "terminations": ["Au, with Al at 1.53 Å beneath it as cut", "Ag, with Au at 1.92 Å beneath it as cut"]}, "method": {"name": "r²SCAN on a slab", "program": "dft", "known_error": "In our r²SCAN tests, work functions were 0.2 eV too low on average and up to 0.7 (37 faces of 16 crystals), and five elements' mean surface energies within 21% of measurement; compounds' are untested."}, "notes": ["The surface stress is rough: in our test on one face of a metal, it went from 0.8 to 1.9 N/m with the mesh and the thickness.", "The cut breaks 41.4 Au–Ag (2.92 Å) bonds per nm², for the two new faces together.", "The slab's two sides differ, so its energy and stress are their means, and any pair of numbers is in the order of the terminations.", "The slab is bare and stoichiometric. A learned potential (PET-OMat) chose its cut and starting positions, from which r²SCAN relaxed it, with its middle held. A reconstruction may have been missed, and no other thickness was tried.", "The values leave out spin–orbit coupling."], "caution": "The crystal's structure or ground state is in some doubt; see the notes after the results.", "values": {"mean_surface_energy_J_per_m2": 1.06, "work_function_eV": [4.79, 4.06], "mean_tensile_surface_stress_averaged_over_directions_N_per_m": 1.8, "outer_atoms_move_out_from_slab_middle_A": [{"Au": 0.0}, {"Ag": -0.06}]}, "structure": {"cell": {"a": 3.107, "c": 6.908}, "sites": [["Au", "2g", 0, 0, 0.2786], ["Ag", "1c", 0.5, 0.5, 0], ["Al", "1d", 0.5, 0.5, 0.5]], "relaxed_in": "r²SCAN", "starting_structure": "a calculated one from the Alexandria database", "slab": {"atoms": 8, "thickness_A": 13.8, "surface_cell": {"a": 3.11, "b": 3.11, "gamma": 90.0}}}, "ground_state": {"method": "r²SCAN", "program": "dft", "energy_above_hull_meV_per_atom": 13, "magnetic_order": "none"}, "notes_on_the_results": {"notes": ["Another cut of this face gives 1.19 J/m².", "The remaining notes are on the crystal's structure and ground state.", "Learned potentials relaxed some other structures of this formula and put them higher, and DFT didn't calculate them, so one may still be lower."]}, "run_times": {"this_property": ["The learned potential PET-OMat, first guess at the structure, which DFT may not use (4 atoms): 9 s on 4 vCPUs (AMD EPYC).", "The learned potential PET-OMat, screening and relaxations of candidate slabs, 3 runs (at most 112 atoms): from 23 s (1 face) to 2.7 min (14 faces) on 16 vCPUs (AMD EPYC), summing to 3.9 min.", "r²SCAN relaxation in a fixed cell, 3 runs (cell with vacuum): from 19 s (16 atoms, 72 k-points, 4 steps) to 68 s (40 atoms, 36 k-points, 5 steps) on 16 vCPUs (AMD EPYC), summing to 2.4 min.", "r²SCAN relaxation in a fixed cell (8 atoms, 144 k-points, cell with vacuum, 3 steps): 17 s on 4 vCPUs (AMD EPYC).", "r²SCAN single point, 4 runs: from 13 s (8 atoms, 1,620 k-points) to 66 s (40 atoms, 72 k-points, cell with vacuum) on 16 vCPUs (AMD EPYC), summing to 2.5 min.", "r²SCAN single point, 4 runs: from 14 s (4 atoms, 3,240 k-points) to 39 s (8 atoms, 1,512 k-points) on 4 vCPUs (AMD EPYC), summing to 1.8 min.", "Together these used 2.5 vCPU-hours.", "These runs were for 4 cuts of its faces together."]}}